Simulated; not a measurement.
{"material": "amorphous SiO₂/largely crystalline HfO₂ with an oxide layer of 50% Yb and 50% Zr, at 3.6×10¹⁴ cations/cm²", "family": "thinner and thicker dipole layers between amorphous silica and largely crystalline hafnia", "design": {"dopant": "Zr", "codopant": "Yb", "share": 50, "cations": 4}, "added_cations_1e14_per_cm2": {"Yb": 1.81, "Zr": 1.81}, "method": "Learned potentials made this structure. NEP89 quenched the two films, and PET-MAD relaxed them, and then, with every mass set to 25 u, melted the middle of the stack at 5000 K, held it at 3200 K for 4.5 ps, cooled it to 1400 K in 9 ps and then to 100 K, and relaxed it. r²SCAN in VASP at 420 eV (PAW, Γ point, dipole correction) then relaxed it for up to 12 steps, towards 0.12 eV/Å. Atoms tagged 0 stayed where the potentials put them, and those tagged 2 moved as one body. A threshold shift is the vacuum step of a blank, which is the same stack with a layer of HfO₂, less this stack's. The learned potential is poor for open 4f shells, so it melted Lu in place of Yb, and only the DFT relaxation tells the two apart. There Yb is trivalent, with its 4f electrons held in the core, so their levels are left out of the gap. Our DFT code has no PAW file of Eu, Gd or Yb with 4f in the core, so VASP calculated these cells. The undoped ones are our DFT code's. The blank's layer has as many cations as this one. What HSE06 adds to the blank is taken from a blank with eight. No cell was tested for whether bonds still join the silica to the hafnia.", "check_against_measurements": "At this dose the method failed its check. With La, Al and Y, mean shifts from the blank were 0.165 V off, where predicting no shift gives 0.166, though the three came out in the measured order. From the stack with no layer, which wasn't the check's zero, they were 0.05 V off. The measured values were interpolated or scaled from other doses, and the other elements and quantities are unchecked at this one. No measured shift was compared for Yb. No measured shift was compared for Zr.", "limits": "There is no silicon channel, gate metal or fixed charge, and the layer was put at the interface by hand. The potentials have no explicit long-range electrostatics. PET-MAD's energies favour large dipoles more than r²SCAN's do, so it probably exaggerates differences between layers. The slab's free faces can set its gap. The melt's height is fixed by an assumed volume for each oxide, which the added thickness mostly repeats.", "note": "This is one small glass. Its step scatters from glass to glass by 0.6 to 1.2 V, depending on the layer, so only the mean of many is a prediction. A state's shares are of its weight inside VASP's PAW spheres, and another division would give other shares.", "zero_of_the_shifts": "The blank only adds HfO₂ to HfO₂, which should shift nothing, yet its vacuum step lies 0.21 ± 0.05 V from that of the stack with no layer, for an unknown cause. So the zero of these shifts is unsure by about that much, and those from the blank were mostly more negative than the measured ones. This layer's mean shift is negative from the blank and positive from the stack with no layer, so the calculation doesn't show which way it moves a threshold.", "threshold_shift_of_all_cells_V": {"mean": -0.121, "standard_error": 0.069, "cells": 128, "mean_from_the_stack_with_no_layer": 0.092}, "r2SCAN": {"vacuum_step_hafnia_less_silica_eV": -1.103, "slab_gap_eV": 4.202, "highest_filled_state_shares": {"Si": 0.0, "O": 0.94, "Hf": 0.06, "Zr": 0.0, "Yb": 0.0}, "lowest_empty_state_shares": {"Si": 0.0, "O": 0.16, "Hf": 0.7, "Zr": 0.08, "Yb": 0.06}, "threshold_shift_V": -0.76, "largest_force_left_eV_per_angstrom": 0.082, "dopants": {"Yb": {"effective_coordination_number": 4.27, "oxygen_bond_angstrom": 2.137, "share_of_its_oxygens_on_Si": 0.5, "share_of_its_oxygens_on_Hf": 0.5}, "Zr": {"effective_coordination_number": 4.91, "oxygen_bond_angstrom": 2.065, "share_of_its_oxygens_on_Si": 0.36, "share_of_its_oxygens_on_Hf": 0.64}}, "Si_O_Si_bridges": 44, "oxygens_on_one_Si": 9, "O_O_bonds": 0}, "structure_from_the_learned_potentials": {"cell_angstrom": [10.5, 10.5, 28.0], "elements": "Si O Si O O O O O O Si O O O O Si Si O Si O Si O O O O Si O Si Si O O Si O O Si Si Si O O O Si O Si O O O Si Si Si Si O O O O O O O O O O O Si Si O O Si O O Si O O O O Hf O O O O O O O O O O O Hf Hf Hf O Hf O O O O O Hf Hf O O Hf O Hf O O O Hf O O O O Hf Hf O O Hf O O O O Hf Hf O O Hf Hf O O Hf O O Hf O O O Hf Hf O O O Hf O Hf O Hf O O O Zr O Zr Yb O O O Yb O", "tags": "11101010110010101110000110000110000010011010110111100110111000100001110011112122211211121222111221212222121122212221211121121112211112211221222211111111111", "positions_angstrom": [[6.827, 8.9, 10.942], [10.268, 0.958, 10.342], [1.583, 10.015, 13.233], [9.895, 1.526, 6.243], [6.418, 1.233, 14.137], [2.95, 8.216, 5.521], [7.688, 7.611, 11.453], [3.954, 6.67, 8.946], [8.492, 0.961, 12.477], [9.991, 0.843, 11.955], [7.539, 0.433, 5.474], [5.524, 9.154, 5.446], [2.108, 8.741, 14.054], [8.316, 4.594, 7.886], [2.513, 9.843, 15.652], [4.426, 3.384, 8.769], [2.947, 3.132, 12.598], [6.974, 5.278, 8.612], [1.941, 2.338, 10.404], [0.412, 2.685, 6.786], [1.203, 8.597, 7.432], [1.874, 0.763, 8.41], [1.94, 2.366, 6.37], [6.382, 6.758, 8.118], [8.225, 6.061, 11.317], [10.326, 4.081, 6.221], [7.068, 9.426, 5.916], [8.041, 10.284, 8.516], [0.317, 2.795, 8.415], [5.582, 8.447, 10.02], [2.05, 1.955, 11.947], [9.375, 7.399, 7.466], [2.1, 6.208, 7.015], [9.219, 7.242, 5.849], [4.06, 9.236, 6.175], [2.875, 1.327, 7.22], [0.516, 2.022, 12.584], [3.12, 4.274, 8.44], [8.546, 5.795, 5.524], [7.273, 0.169, 13.306], [0.135, 9.95, 12.534], [1.636, 7.568, 6.242], [8.254, 5.207, 12.684], [5.764, 4.244, 8.415], [7.309, 5.358, 10.191], [4.467, 3.736, 11.826], [8.265, 1.59, 6.351], [5.116, 7.734, 8.634], [0.584, 6.891, 10.535], [4.624, 2.97, 10.382], [7.727, 9.929, 10.038], [0.289, 7.352, 5.316], [3.415, 0.221, 6.176], [3.207, 6.138, 14.228], [1.462, 7.218, 11.809], [9.588, 9.929, 8.18], [4.057, 5.238, 11.532], [6.407, 9.82, 12.202], [9.77, 6.011, 10.847], [7.849, 1.303, 7.93], [10.303, 8.498, 8.23], [2.657, 5.803, 8.49], [1.462, 5.916, 9.563], [7.112, 9.356, 7.548], [8.732, 4.411, 6.342], [4.313, 8.902, 7.727], [8.168, 8.371, 5.315], [0.904, 1.646, 9.369], [2.548, 0.425, 12.26], [0.071, 8.21, 9.773], [4.19, 2.051, 7.866], [7.878, 3.098, 5.85], [2.414, 7.441, 18.528], [5.62, 4.351, 16.816], [0.848, 6.026, 19.081], [7.902, 9.554, 14.298], [0.762, 4.302, 22.684], [0.479, 5.779, 14.152], [4.263, 4.302, 22.684], [0.762, 9.551, 22.685], [9.514, 1.892, 20.675], [7.857, 3.387, 18.08], [8.187, 6.439, 15.248], [7.763, 9.55, 22.684], [4.817, 10.243, 17.185], [6.345, 2.2, 18.597], [7.424, 5.229, 16.985], [4.264, 9.55, 22.685], [3.768, 4.572, 17.426], [6.014, 9.868, 20.865], [6.011, 1.895, 20.675], [9.514, 9.867, 20.864], [9.508, 5.279, 17.184], [2.377, 6.074, 16.937], [7.73, 8.344, 15.811], [2.512, 8.4, 22.256], [4.26, 7.11, 22.622], [9.608, 1.162, 17.108], [9.514, 3.151, 22.257], [6.42, 6.993, 16.899], [4.264, 5.735, 21.154], [7.765, 4.301, 22.685], [7.766, 7.109, 22.625], [4.264, 1.861, 22.632], [9.541, 10.126, 18.394], [2.513, 4.62, 20.866], [0.533, 8.517, 18.751], [4.051, 5.945, 18.941], [9.514, 4.615, 20.862], [6.014, 3.15, 22.258], [9.514, 8.4, 22.256], [8.15, 8.589, 19.023], [0.763, 7.109, 22.629], [4.265, 0.488, 21.159], [2.507, 7.146, 20.671], [7.676, 0.742, 19.036], [0.764, 1.86, 22.631], [5.724, 1.573, 16.811], [9.651, 7.01, 18.558], [9.813, 3.117, 17.259], [2.515, 1.898, 20.677], [4.037, 3.09, 18.653], [9.153, 4.93, 14.4], [2.513, 3.152, 22.26], [0.794, 0.626, 19.081], [7.617, 3.839, 15.327], [2.506, 1.658, 18.624], [6.014, 4.618, 20.867], [6.014, 7.143, 20.673], [6.31, 7.848, 18.705], [7.651, 6.074, 18.951], [4.3, 8.539, 18.338], [10.316, 3.34, 15.338], [7.764, 0.485, 21.158], [0.763, 5.737, 21.155], [6.59, 9.42, 17.128], [4.308, 0.628, 19.009], [7.763, 1.859, 22.627], [0.765, 0.488, 21.158], [3.663, 3.307, 15.596], [7.766, 5.734, 21.156], [9.516, 7.143, 20.673], [6.013, 8.4, 22.255], [2.514, 9.872, 20.868], [5.442, 3.493, 13.076], [1.581, 0.4, 14.672], [5.753, 2.918, 15.003], [2.001, 8.594, 16.563], [1.802, 6.919, 15.175], [2.302, 5.494, 12.526], [1.412, 3.047, 17.53], [2.656, 0.641, 16.822], [4.11, 9.752, 15.401], [1.792, 2.418, 15.464], [9.373, 8.517, 16.855]]}, "structure_after_r2SCAN": {"cell_angstrom": [10.5, 10.5, 28.0], "elements": "Si O Si O O O O O O Si O O O O Si Si O Si O Si O O O O Si O Si Si O O Si O O Si Si Si O O O Si O Si O O O Si Si Si Si O O O O O O O O O O O Si Si O O Si O O Si O O O O Hf O O O O O O O O O O O Hf Hf Hf O Hf O O O O O Hf Hf O O Hf O Hf O O O Hf O O O O Hf Hf O O Hf O O O O Hf Hf O O Hf Hf O O Hf O O Hf O O O Hf Hf O O O Hf O Hf O Hf O O O Zr O Zr Yb O O O Yb O", "tags": "11101010110010101110000110000110000010011010110111100110111000100001110011112122211211121222111221212222121122212221211121121112211112211221222211111111111", "positions_angstrom": [[6.814, 8.922, 10.955], [10.304, 0.975, 10.35], [1.632, 10.154, 13.262], [9.895, 1.526, 6.243], [6.5, 1.288, 14.162], [2.95, 8.216, 5.521], [7.664, 7.618, 11.445], [3.954, 6.67, 8.946], [8.497, 1.022, 12.434], [10.012, 0.922, 11.96], [7.539, 0.433, 5.474], [5.524, 9.154, 5.446], [2.163, 8.883, 14.08], [8.316, 4.594, 7.886], [2.633, 9.995, 15.65], [4.426, 3.384, 8.769], [2.958, 3.26, 12.58], [6.983, 5.268, 8.645], [1.955, 2.406, 10.379], [0.412, 2.685, 6.786], [1.203, 8.597, 7.432], [1.874, 0.763, 8.41], [1.94, 2.366, 6.37], [6.396, 6.762, 8.178], [8.253, 6.089, 11.331], [10.326, 4.081, 6.221], [7.068, 9.426, 5.916], [8.041, 10.284, 8.516], [0.317, 2.795, 8.415], [5.552, 8.478, 10.041], [2.05, 2.081, 11.933], [9.375, 7.399, 7.466], [2.1, 6.208, 7.015], [9.219, 7.242, 5.849], [4.06, 9.236, 6.175], [2.875, 1.327, 7.22], [0.514, 2.138, 12.557], [3.12, 4.274, 8.44], [8.546, 5.795, 5.524], [7.31, 0.22, 13.291], [0.17, 10.062, 12.602], [1.636, 7.568, 6.242], [8.366, 5.278, 12.724], [5.764, 4.244, 8.415], [7.359, 5.323, 10.218], [4.552, 3.756, 11.814], [8.265, 1.59, 6.351], [5.113, 7.742, 8.66], [0.613, 6.933, 10.536], [4.635, 2.964, 10.379], [7.726, 9.921, 10.032], [0.289, 7.352, 5.316], [3.415, 0.221, 6.176], [3.396, 6.383, 14.236], [1.514, 7.291, 11.786], [9.588, 9.929, 8.18], [4.228, 5.276, 11.519], [6.416, 9.865, 12.21], [9.789, 6.078, 10.841], [7.849, 1.303, 7.93], [10.303, 8.498, 8.23], [2.657, 5.803, 8.49], [1.479, 5.94, 9.573], [7.112, 9.356, 7.548], [8.732, 4.411, 6.342], [4.313, 8.902, 7.727], [8.168, 8.371, 5.315], [0.924, 1.664, 9.372], [2.569, 0.56, 12.262], [0.095, 8.246, 9.771], [4.19, 2.051, 7.866], [7.878, 3.098, 5.85], [2.563, 7.621, 18.511], [5.841, 4.394, 16.957], [1.02, 6.216, 19.045], [7.989, 9.609, 14.254], [0.932, 4.503, 22.639], [0.718, 5.78, 14.164], [4.434, 4.503, 22.639], [0.933, 9.752, 22.64], [9.685, 2.094, 20.63], [8.059, 3.5, 18.059], [8.436, 6.553, 15.249], [7.933, 9.751, 22.639], [4.967, 10.368, 17.157], [6.494, 2.368, 18.559], [7.622, 5.333, 16.98], [4.435, 9.752, 22.639], [3.971, 4.739, 17.447], [6.184, 10.069, 20.82], [6.182, 2.096, 20.63], [9.685, 10.068, 20.819], [9.686, 5.374, 17.187], [2.587, 6.238, 16.943], [7.884, 8.431, 15.788], [2.683, 8.601, 22.21], [4.43, 7.311, 22.577], [9.774, 1.264, 17.09], [9.684, 3.352, 22.212], [6.604, 7.079, 16.857], [4.434, 5.936, 21.109], [7.936, 4.502, 22.64], [7.936, 7.31, 22.58], [4.435, 2.062, 22.587], [9.695, 10.268, 18.386], [2.683, 4.821, 20.821], [0.683, 8.688, 18.735], [4.263, 6.12, 18.928], [9.684, 4.816, 20.817], [6.184, 3.351, 22.213], [9.684, 8.601, 22.211], [8.292, 8.741, 18.994], [0.934, 7.31, 22.584], [4.435, 0.69, 21.114], [2.678, 7.347, 20.626], [7.824, 0.918, 19.004], [0.934, 2.061, 22.585], [5.882, 1.686, 16.792], [9.808, 7.175, 18.533], [9.985, 3.207, 17.275], [2.686, 2.099, 20.632], [4.158, 3.246, 18.642], [9.331, 5.02, 14.405], [2.684, 3.353, 22.214], [0.953, 0.808, 19.055], [7.744, 3.981, 15.289], [2.67, 1.807, 18.597], [6.185, 4.819, 20.822], [6.185, 7.345, 20.628], [6.466, 7.979, 18.65], [7.828, 6.228, 18.919], [4.463, 8.692, 18.316], [10.446, 3.425, 15.352], [7.935, 0.686, 21.112], [0.933, 5.938, 21.11], [6.725, 9.513, 17.084], [4.482, 0.797, 18.968], [7.934, 2.06, 22.582], [0.935, 0.689, 21.113], [3.842, 3.506, 15.604], [7.936, 5.936, 21.11], [9.687, 7.344, 20.628], [6.184, 8.602, 22.21], [2.685, 10.073, 20.822], [5.498, 3.474, 13.069], [1.694, 0.565, 14.685], [5.907, 3.006, 15.024], [2.14, 8.743, 16.578], [1.948, 7.047, 15.204], [2.497, 5.66, 12.549], [1.575, 3.181, 17.503], [2.818, 0.794, 16.806], [4.229, 9.89, 15.382], [1.965, 2.605, 15.442], [9.51, 8.628, 16.85]]}, "run_times": ["melt and quench of 2 cells with the learned potential PET-MAD, 64 runs (155 atoms): 2,494 to 3,785 s each on 4 vCPUs (AMD EPYC, Intel Xeon).", "r²SCAN relaxation in VASP, 128 runs (155 atoms): 905 to 5,719 s each on 16 vCPUs (AMD EPYC, Intel Xeon).", "HSE06 single point in VASP, 4 runs (155 atoms): 1,157 to 1,692 s each on 16 vCPUs (AMD EPYC, Intel Xeon)."]}